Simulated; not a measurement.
{"title": "On amorphous SiO₂ with 4.1 F per nm², Zn(CH₃)₂ hands one CH₃ to one Si atom, and leaves with one of the surface's halogen atoms", "sort": "barrier of a ligand exchange", "process": "A model of a step in thermal atomic layer etching. Materials and reagents are varied systematically, so this pair needn't be a known or workable etch.", "equation": "F* + Zn(CH₃)₂ → CH₃* + ZnF(CH₃)", "notation": "A star marks what is bound to the surface. Each gas is the one written molecule, though some would condense or form dimers, as those of Al and Ga do strongly.", "surface": "amorphous SiO₂ with 4.1 F per nm². The reacting atom is one of the top Si atoms, chosen for its bonds to F. It starts with 3 O and 1 F as neighbours, of which 1 F is terminal. Only paths that hand the ligand to that atom were searched.", "series": [{"series": "On fluorides and fluorinated surfaces, Zn(CH₃)₂ hands one CH₃ to a metal atom, and leaves with one of the surface's halogen atoms", "what_changes": "the surface", "here": "amorphous SiO₂ with 4.1 F per nm²"}, {"series": "On amorphous SiO₂ with 4.1 F per nm², a reagent hands one CH₃ to one Si atom, and leaves with one of the surface's halogen atoms", "what_changes": "the reagent", "here": "Zn(CH₃)₂"}], "method": {"slab": "The slab was cut from a glass that the learned potential PET-MAD-S 1.6 quenched from the melt, and that r²SCAN+rVV10 relaxed to zero stress. Its lower part is held, and the cut bonds there are capped with H or OH. That potential chose which silanols to condense, and annealed the top, and r²SCAN+rVV10 then chose among several forms. F took the place of every silanol's OH, and one Si bears two. A search with that potential then led to a lower form of its top, which DFT confirmed and relaxed. For this record DFT relaxed all but the 43 held atoms of the slab's 95 (Si₂₉H₆O₅₄F₆), in a periodic cell of 12.05 by 12.04 Å at 91° (1.45 nm²) that is 27.5 Å high.", "dft": "Plane-wave PAW DFT, with a cutoff of 570 eV (around which the plane waves fade out), the Γ point alone, Gaussian smearing of 0.02 eV and a dipole correction. Each gas is one molecule in a box, at the same cutoff. Structures were converged on r²SCAN+rVV10's own forces, to 0.03 eV/Å unless a doubt says otherwise, by our optimiser, in which a learned potential only chooses the next point. Each energy is then a single point with a search for lower electronic states, magnetic ones included. The values in HSE06-D3(BJ), rev-vdW-DF2, RPBE and ωB97M-V are such single points on r²SCAN+rVV10's structures, and not those methods' own minima or saddles. RPBE has no dispersion term, so can put a state that dispersion binds, as it does a large adsorbed molecule, far too high.", "search": "Paths were searched with the potential PET-MAD (PET-MAD-S 1.6, learned from r²SCAN without spin), with D3(BJ) added. From 2 choices of reacting atoms it relaxed 215 poses with the bonds half made, tried to climb from 28 of them to saddles, and drove the bonds from 20 other starts, and found 4 paths, repeats included. One of the lowest paths was then tried in DFT. Each saddle has a negative curvature in DFT, and was followed down on both sides. A lower path, or another reaction altogether, may exist. Any barrier between the gas and the path's start wasn't searched for in DFT. Where a path's products lie above its saddle, it was ranked mostly by their energy in the potential. The potential also searched for deeper bound states, from about 30 starts in which the ligand had already passed. By the potential, none was deep enough for its rise to the products to exceed the path's largest.", "clusters": "A value “on a cluster” is the slab's in ωB97M-V, plus the named method's less ωB97M-V's on C2H11FO3Si2Zn, which is cut from each structure around the reacting atoms, with H on its 5 cut bonds. A gas is its own cluster. Those runs are the DFT code's, all-electron and scalar-relativistic, with the functionals in x2c-TZVPPall with added diffuse functions, and with no counterpoise correction. CCSD(T) is on restricted Hartree–Fock orbitals, with a frozen core and frozen natural orbitals, in x2c-TZVPPall, and MP2 adds the step to x2c-QZVPPall with diffuse functions, without extrapolating. Whatever the cluster leaves out, such as most of a molecule's binding by dispersion, stays the hybrid's. As a test of the cut, the change from r²SCAN+rVV10 to ωB97M-V in the barrier differs by 0.00 eV between cluster and slab, or 0% of that value.", "zero_point_terms": "They are harmonic, from the vibrations of 14 atoms at and around the reacting bonds, with all the others held.", "warnings": "The optimiser's points go through the program's interface for dynamics, which can warn of a trajectory's energy whenever the search jumps to an unrelated structure. A real change of electronic state at a given structure shows against its single point, and is then listed as a doubt."}, "known_errors": ["This sort missed our check against the temperatures at which chlorosilanes begin to exchange Cl for F on fluoride powders, which tests only an order. Over 14 cases, the path's highest point over the free reagent in r²SCAN+rVV10 put 16 of 22 like pairs (73%) in the measured order, where the mark was 75% and chance gives 50%. No other reagent or sort of surface was tested. Si(CH₃)₄, which doesn't react, lay above SiCl₄ on 5 of the 5 fluorides that have both values, where the mark was 5 of 6. No single step's measured barrier was found.", "A search with twice the effort and another seed led DFT to a highest saddle or a product over 0.1 eV lower in 8 of 28 repeated cases (by up to 1.19 eV), and to another sort of outcome in 3. On bare oxides alone, it found a lower one in 4 of 7. A finer k-mesh changed 14 cases' energies by 0.003 eV on average (0.4% of their mean size), and by at most 0.01.", "Molecules and crystals passed our check of the changes between like cases, against measured or tabulated enthalpies, which include the vibrations that these energies lack. r²SCAN+rVV10's mean errors, with their shares of the enthalpies' mean size, were 0.17 eV (5%) for 19 sublimations of halides, 0.10 eV (9%) for 13 gaseous dimers and adducts, 0.31 eV (33%) for 9 gas reactions that each exchange two to four F for Cl (half of it from InF₃ alone) and 0.33 eV (35%) for 4 reactions that form gaseous acetylacetonates. In the first two groups its values mostly lie above the enthalpies. On r²SCAN+rVV10's structures the four shares were 4, 8, 50 and 52% in HSE06-D3(BJ); 11, 10, 39 and 46% in rev-vdW-DF2; 43, 42, 41 and 53% in RPBE; 4, 5, 35 and 24% in ωB97M-V.", "Energies are electronic ones, extrapolated to no smearing, with no zero-point, thermal or entropy terms and no spin–orbit coupling. They hold for this slab and coverage, and the slab's size wasn't varied for this case."], "reacting_bonds": {"site_and_mechanism": "Zn goes to a terminal F of the same Si atom", "bonds_to_form": ["C101–Si75", "Zn96–F90"], "bonds_to_break": ["Zn96–C101"], "bonds_free_to_break_or_stay": ["F90–Si75"]}, "outcome": "One saddle was found on the path.", "values": [{"quantity": "barrier", "definition": "The energy of the saddle less that of the adsorbed complex. The path itself starts 0.17 eV above the latter, and no barrier between those two was calculated.", "eV": {"r²SCAN+rVV10": 1.5, "CCSD(T) on a cluster": 1.56, "HSE06-D3(BJ)": 1.58, "rev-vdW-DF2": 1.54, "RPBE": 1.44, "ωB97M-V": 1.54}, "agreement": "The slab's 4 methods with dispersion span 0.08 eV, or 5% of r²SCAN+rVV10's value.", "zero_point_term_to_add_eV": {"r²SCAN+rVV10": 0.0}}, {"quantity": "saddle's energy from the gas", "definition": "The energy of the saddle less that of the reactants apart. It's negative where the saddle lies below the gas's level.", "eV": {"r²SCAN+rVV10": 1.09, "CCSD(T) on a cluster": 1.16, "HSE06-D3(BJ)": 1.14, "rev-vdW-DF2": 1.23, "RPBE": 1.76, "ωB97M-V": 1.14}, "agreement": "The slab's 4 methods with dispersion agree on the sign, and span 0.14 eV, or 13% of r²SCAN+rVV10's value. RPBE, without dispersion, has the same sign as r²SCAN+rVV10.", "zero_point_term_to_add_eV": {"r²SCAN+rVV10": 0.03}}, {"quantity": "reverse barrier", "definition": "The energy of the saddle less that of the path's end.", "eV": {"r²SCAN+rVV10": 1.29, "CCSD(T) on a cluster": 1.24, "HSE06-D3(BJ)": 1.35, "rev-vdW-DF2": 1.38, "RPBE": 1.44, "ωB97M-V": 1.31}, "agreement": "The slab's 4 methods with dispersion span 0.09 eV, or 7% of r²SCAN+rVV10's value.", "zero_point_term_to_add_eV": {"r²SCAN+rVV10": -0.02}}, {"quantity": "largest rise", "definition": "Each method's own largest rise from one state to a later one, between the reactants and the products, among the states that it calculated. In r²SCAN+rVV10 it's from the adsorbed complex to the saddle.", "eV": {"r²SCAN+rVV10": 1.5, "CCSD(T) on a cluster": 1.56, "HSE06-D3(BJ)": 1.58, "rev-vdW-DF2": 1.54, "RPBE": 1.76, "ωB97M-V": 1.54}, "agreement": "The slab's 4 methods with dispersion span 0.08 eV, or 5% of r²SCAN+rVV10's value.", "zero_point_term_to_add_eV": {"r²SCAN+rVV10": 0.0}}, {"quantity": "adsorption energy", "definition": "The energy of the adsorbed complex less that of the reactants apart. It's negative where the gas binds, before it reacts. Only places near the reacting sites were searched.", "eV": {"r²SCAN+rVV10": -0.42, "CCSD(T) on a cluster": -0.4, "HSE06-D3(BJ)": -0.44, "rev-vdW-DF2": -0.3, "RPBE": 0.33, "ωB97M-V": -0.4}, "agreement": "The slab's 4 methods with dispersion agree on the sign, and span 0.14 eV, or 33% of r²SCAN+rVV10's value. RPBE, without dispersion, has the opposite sign to r²SCAN+rVV10.", "zero_point_term_to_add_eV": {"r²SCAN+rVV10": 0.03}}, {"quantity": "reaction energy", "definition": "The energy of the products apart less that of the reactants apart. It's negative where the step releases energy. The surface after was relaxed from this path's end, and may not be in its lowest form.", "eV": {"r²SCAN+rVV10": 0.3, "CCSD(T) on a cluster": 0.38, "HSE06-D3(BJ)": 0.25, "rev-vdW-DF2": 0.2, "RPBE": 0.22, "ωB97M-V": 0.28}, "agreement": "The slab's 4 methods with dispersion agree on the sign, and span 0.10 eV, or 33% of r²SCAN+rVV10's value. RPBE, without dispersion, has the same sign as r²SCAN+rVV10.", "zero_point_term_to_add_eV": {"r²SCAN+rVV10": 0.03}}, {"quantity": "reaction energy before anything leaves", "definition": "The energy of the path's end less that of the reactants apart.", "eV": {"r²SCAN+rVV10": -0.2, "CCSD(T) on a cluster": -0.08, "HSE06-D3(BJ)": -0.21, "rev-vdW-DF2": -0.14, "RPBE": 0.32, "ωB97M-V": -0.17}, "agreement": "The slab's 4 methods with dispersion agree on the sign, and span 0.07 eV, or 35% of r²SCAN+rVV10's value. RPBE, without dispersion, has the opposite sign to r²SCAN+rVV10.", "zero_point_term_to_add_eV": {"r²SCAN+rVV10": 0.05}}, {"quantity": "desorption energy of what leaves", "definition": "The energy of the products apart less that of the path's end. It includes the surface's relaxation afterwards, and no barrier to it was searched for.", "eV": {"r²SCAN+rVV10": 0.5, "CCSD(T) on a cluster": 0.46, "HSE06-D3(BJ)": 0.46, "rev-vdW-DF2": 0.34, "RPBE": -0.1, "ωB97M-V": 0.45}, "agreement": "The slab's 4 methods with dispersion agree on the sign, and span 0.16 eV, or 32% of r²SCAN+rVV10's value. RPBE, without dispersion, has the opposite sign to r²SCAN+rVV10.", "zero_point_term_to_add_eV": {"r²SCAN+rVV10": -0.03}}], "rate_constants": {"about": "log₁₀ of rates in s⁻¹ over one saddle at one site, by harmonic transition-state theory. Each takes its method's energies, and r²SCAN+rVV10's quantum vibrations of the atoms that the zero-point terms cover, with those under 50 cm⁻¹ raised to that. The spread is that of the methods with dispersion. It isn't the whole error, since tunnelling, other paths, anharmonic motion and the other atoms' entropy are left out. None is given where a barrier is too low for the theory, or from a molecule that the method binds by under 3kT. They haven't been checked against measurements, and aren't rates of growth or etching.", "tables": [{"of": "From the gas over the saddle. It's for a free site and an ideal gas at 1 Torr, and holds while adsorbed molecules mostly desorb again. None is given where they would mostly fill the site.", "rates": [{"celsius": 150, "log10_per_second": {"r²SCAN+rVV10": -12.4, "CCSD(T) on a cluster": -13.3, "HSE06-D3(BJ)": -13.1, "rev-vdW-DF2": -14.2, "RPBE": -20.5, "ωB97M-V": -13.0}, "spread_in_decades": 1.8}, {"celsius": 250, "log10_per_second": {"r²SCAN+rVV10": -9.8, "CCSD(T) on a cluster": -10.5, "HSE06-D3(BJ)": -10.3, "rev-vdW-DF2": -11.2, "RPBE": -16.3, "ωB97M-V": -10.3}, "spread_in_decades": 1.4}, {"celsius": 350, "log10_per_second": {"r²SCAN+rVV10": -8.0, "CCSD(T) on a cluster": -8.5, "HSE06-D3(BJ)": -8.4, "rev-vdW-DF2": -9.2, "RPBE": -13.4, "ωB97M-V": -8.4}, "spread_in_decades": 1.2}]}, {"of": "From the adsorbed complex over the saddle. The molecule can desorb instead, so this doesn't rank gases by how readily they react.", "rates": [{"celsius": 150, "log10_per_second": {"r²SCAN+rVV10": -6.1, "CCSD(T) on a cluster": -6.8, "HSE06-D3(BJ)": -7.0, "rev-vdW-DF2": -6.5, "RPBE": null, "ωB97M-V": -6.5}, "spread_in_decades": 0.9}, {"celsius": 250, "log10_per_second": {"r²SCAN+rVV10": -2.7, "CCSD(T) on a cluster": -3.2, "HSE06-D3(BJ)": -3.5, "rev-vdW-DF2": -3.0, "RPBE": null, "ωB97M-V": -3.0}, "spread_in_decades": 0.8}, {"celsius": 350, "log10_per_second": {"r²SCAN+rVV10": -0.4, "CCSD(T) on a cluster": -0.8, "HSE06-D3(BJ)": -1.0, "rev-vdW-DF2": -0.7, "RPBE": null, "ωB97M-V": -0.7}, "spread_in_decades": 0.6}]}, {"of": "Backwards from the path's end over the saddle. The molecule can desorb instead, so this doesn't rank gases by how readily they react.", "rates": [{"celsius": 150, "log10_per_second": {"r²SCAN+rVV10": -3.3, "CCSD(T) on a cluster": -2.8, "HSE06-D3(BJ)": -4.1, "rev-vdW-DF2": -4.4, "RPBE": null, "ωB97M-V": -3.6}, "spread_in_decades": 1.6}, {"celsius": 250, "log10_per_second": {"r²SCAN+rVV10": -0.5, "CCSD(T) on a cluster": 0.0, "HSE06-D3(BJ)": -1.1, "rev-vdW-DF2": -1.3, "RPBE": null, "ωB97M-V": -0.7}, "spread_in_decades": 1.3}, {"celsius": 350, "log10_per_second": {"r²SCAN+rVV10": 1.5, "CCSD(T) on a cluster": 1.9, "HSE06-D3(BJ)": 1.0, "rev-vdW-DF2": 0.8, "RPBE": null, "ωB97M-V": 1.3}, "spread_in_decades": 1.1}]}]}, "states": {"about": "All of these are r²SCAN+rVV10's, unless a key names another method. An atom's number is its place in the cell, and a bonded neighbour is any atom within about 1.3 times the sum of the covalent radii, which at a saddle can be a mere contact. Energies count from the surface before the step, with any arriving gas far away. An imaginary wavenumber is from DFT's curvature along a direction that the optimiser's model gave, so its size is a lower limit. Stiff vibrations are the harmonic ones above 1300 cm⁻¹, of the atoms around the reacting bonds alone. A slab's gap and edges are those of the whole thin slab at its k-points, surface states and underside included, so they aren't the material's own. Where a molecule has no bound empty level, its LUMO is a state of its box. The dipole is the whole cell's, and is positive where its positive end is on top.", "in_order": [{"state": "the surface before the step", "is": "a minimum", "lengths_Å": {"F90–Si75": 1.56}, "bonded_neighbours_Å": {"Si75": "F90 1.56, O89 1.61, O80 1.61, O73 1.61", "F90": "Si75 1.56"}, "bader_charges_e": {"Si75": 3.37, "F90": -0.85}, "gap_eV": {"r²SCAN+rVV10": 6.57, "HSE06-D3(BJ)": 7.71}, "band_edges_from_the_vacuum_eV": {"r²SCAN+rVV10": {"highest_filled": -9.01, "lowest_empty": -2.44}, "HSE06-D3(BJ)": {"highest_filled": -9.99, "lowest_empty": -2.28}}, "dipole_e_Å": -1.03}, {"state": "the arriving gas", "is": "a molecule of ZnC₂H₆", "lengths_Å": {"Zn96–C101": 1.91}, "bonded_neighbours_Å": {"Zn96": "C101 1.91, C97 1.91", "C101": "H103 1.09, H102 1.09, H104 1.09, Zn96 1.91"}, "bader_charges_e": {"Zn96": 0.8, "C101": -0.37}, "homo_lumo_gap_eV": {"r²SCAN+rVV10": 5.91, "HSE06-D3(BJ)": 6.18}}, {"state": "the adsorbed complex", "is": "a minimum off the path, the lowest that was found with the gas whole, which may lie at another site", "energy_eV": -0.42, "lengths_Å": {"Zn96–C101": 1.92, "Zn96–F90": 2.96, "Zn96–O89": 3.08}, "bonded_neighbours_Å": {"O89": "Si75 1.61, Si62 1.61", "F90": "Si75 1.57", "Zn96": "C101 1.92, C97 1.92", "C101": "H103 1.09, H102 1.09, H104 1.09, Zn96 1.92"}, "bader_charges_e": {"O89": -1.69, "F90": -0.86, "Zn96": 0.82, "C101": -0.36, "sum over the atoms from the gas": 0.03}, "gap_eV": {"r²SCAN+rVV10": 4.02, "HSE06-D3(BJ)": 4.69}, "dipole_e_Å": -1.0}, {"state": "the path's start", "is": "a minimum", "energy_eV": -0.25, "lengths_Å": {"C101–Si75": 3.67, "Zn96–F90": 3.45, "Zn96–C101": 1.92, "F90–Si75": 1.57}}, {"state": "the saddle", "is": "a saddle", "energy_eV": 1.09, "lengths_Å": {"C101–Si75": 2.1, "Zn96–F90": 2.3, "Zn96–C101": 2.14, "F90–Si75": 1.67}, "angles_deg": {"Zn96–C101–Si75": 75, "F90–Si75–C101": 83, "C101–Zn96–F90": 69, "Si75–F90–Zn96": 80}, "imaginary_wavenumber_per_cm": 94, "bonded_neighbours_Å": {"Si75": "O73 1.66, O89 1.67, O80 1.68, F90 1.67, C101 2.10", "F90": "Si75 1.67, Zn96 2.30", "Zn96": "C97 1.91, C101 2.14, O80 2.19, F90 2.30", "C101": "H102 1.09, H104 1.10, H103 1.11, Si75 2.10, Zn96 2.14"}, "bader_charges_e": {"Si75": 3.31, "F90": -0.86, "Zn96": 1.01, "C101": -0.67}, "gap_eV": {"r²SCAN+rVV10": 5.76, "HSE06-D3(BJ)": 6.5}, "dipole_e_Å": -0.3, "other_bonds_since_the_reactants": "O80–Zn96 formed"}, {"state": "the path's end", "is": "a minimum", "energy_eV": -0.2, "lengths_Å": {"C101–Si75": 1.82, "Zn96–F90": 1.76, "Zn96–C101": 4.49, "F90–Si75": 3.16}, "bonded_neighbours_Å": {"Si75": "O89 1.62, O80 1.63, O73 1.65, C101 1.82", "F90": "Zn96 1.76", "Zn96": "F90 1.76, C97 1.89", "C101": "H103 1.09, H102 1.09, H104 1.09, Si75 1.82"}, "bader_charges_e": {"Si75": 3.26, "F90": -0.75, "Zn96": 1.05, "C101": -0.81}, "gap_eV": {"r²SCAN+rVV10": 5.56, "HSE06-D3(BJ)": 6.28}, "dipole_e_Å": -0.59}, {"state": "the surface after the step", "is": "a minimum", "lengths_Å": {"C101–Si75": 1.83}, "stiff_vibrations_per_cm": [1448, 1451, 3044, 3120, 3123], "bonded_neighbours_Å": {"Si75": "O89 1.63, O80 1.63, O73 1.64, C101 1.83", "C101": "H103 1.09, H104 1.09, H102 1.09, Si75 1.83"}, "bader_charges_e": {"Si75": 3.26, "C101": -0.8}, "gap_eV": {"r²SCAN+rVV10": 6.57, "HSE06-D3(BJ)": 7.7}, "band_edges_from_the_vacuum_eV": {"r²SCAN+rVV10": {"highest_filled": -8.58, "lowest_empty": -2.01}, "HSE06-D3(BJ)": {"highest_filled": -9.54, "lowest_empty": -1.85}}, "dipole_e_Å": -0.68}, {"state": "the leaving gas", "is": "a molecule of ZnCH₃F", "lengths_Å": {"Zn96–F90": 1.73}, "stiff_vibrations_per_cm": [1452, 1453, 3039, 3124, 3126], "bonded_neighbours_Å": {"F90": "Zn96 1.73", "Zn96": "F90 1.73, C97 1.89"}, "bader_charges_e": {"F90": -0.72, "Zn96": 1.01}, "homo_lumo_gap_eV": {"r²SCAN+rVV10": 6.9, "HSE06-D3(BJ)": 7.4}}]}, "structures": {"about": "Positions in Å of the reacting groups and the atoms that hold them, with the vacuum along +z. The minima and saddles are r²SCAN+rVV10's. The slab is periodic in its plane, so two bonded atoms may be printed a cell apart.", "the path's start": "O73 2.72 8.64 15.06; Si75 1.74 7.45 15.51; O80 0.30 8.04 15.95; O89 1.53 6.38 14.32; F90 2.35 6.70 16.74; Zn96 0.68 9.03 18.66; C97 -0.92 8.14 19.21; H98 -0.97 7.13 18.79; H99 -0.99 8.05 20.30; H100 -1.80 8.69 18.87; C101 2.30 9.94 18.14; H102 2.16 10.53 17.24; H103 2.63 10.62 18.93; H104 3.11 9.23 17.96", "the saddle": "O73 2.71 8.50 15.02; Si75 1.75 7.36 15.74; O80 0.23 8.03 16.03; O89 1.46 6.50 14.33; F90 1.62 5.92 16.59; Zn96 0.63 7.36 18.08; C97 -0.76 7.00 19.33; H98 -1.12 5.98 19.18; H99 -0.42 7.10 20.36; H100 -1.60 7.68 19.17; C101 2.59 8.04 17.53; H102 2.67 9.12 17.54; H103 2.55 7.71 18.59; H104 3.57 7.63 17.28", "the path's end": "O73 2.71 8.71 15.11; Si75 1.82 7.40 15.58; O80 0.34 7.98 15.96; O89 1.67 6.44 14.29; F90 0.35 4.64 16.05; Zn96 -1.14 4.12 16.83; C97 -2.66 3.66 17.85; H98 -2.81 2.58 17.84; H99 -2.54 3.98 18.88; H100 -3.55 4.13 17.43; C101 2.62 6.58 17.00; H102 2.69 7.26 17.85; H103 2.05 5.69 17.28; H104 3.63 6.27 16.73"}, "notes_on_the_results": {"doubts": ["This is one patch of 1.5 nm² of one glass, whose sites differ from each other and from other patches'. It has strained small rings, and hollows about 5 Å deep. Its highest filled level lies at its back."]}, "run_times": ["search for a molecule's low forms with the learned potential OrbMol-v2, 2 runs (6 to 9 atoms): 13 to 14 s each on 8 vCPUs (AMD EPYC, Intel Xeon).", "search for the step's paths with the learned potential PET-MAD and D3(BJ) (104 atoms): 7,050 s on 16 vCPUs (AMD EPYC).", "r²SCAN+rVV10 relaxation, with the learned potential PET-MAD choosing the steps, 7 runs (95 to 104 atoms): 43 to 157 s each on 16 vCPUs (AMD EPYC, Intel Xeon).", "r²SCAN+rVV10 single point, with a search for lower electronic states, 10 runs (95 to 104 atoms): 46 to 181 s each on 16 vCPUs (AMD EPYC, AMD EPYC 9755, Intel Xeon).", "r²SCAN+rVV10 relaxation of a molecule in the DFT code, with the learned potential PET-MAD choosing the steps, 3 runs (6 to 9 atoms): 24 to 36 s each on 8 vCPUs (AMD EPYC, Intel Xeon).", "r²SCAN+rVV10 single point of a molecule in the DFT code, with a search for lower electronic states, 5 runs (6 to 9 atoms): 26 to 43 s each on 8 vCPUs (AMD EPYC, Intel Xeon).", "r²SCAN+rVV10 search for saddles and their ends in the DFT code, with the learned potential PET-MAD choosing the steps (104 atoms): 872 s on 16 vCPUs (Intel Xeon).", "rev-vdW-DF2 single point of a molecule in the DFT code, with a search for lower electronic states, 4 runs (6 to 9 atoms): 17 to 29 s each on 8 vCPUs (AMD EPYC, Intel Xeon).", "RPBE single point of a molecule in the DFT code, with a search for lower electronic states, 4 runs (6 to 9 atoms): 10 to 16 s each on 8 vCPUs (AMD EPYC, Intel Xeon).", "HSE06-D3(BJ) single point of a molecule in the DFT code, with a search for lower electronic states, 4 runs (6 to 9 atoms): 28 to 40 s each on 8 vCPUs (AMD EPYC, Intel Xeon).", "ωB97M-V single point of a molecule in the DFT code, with a search for lower electronic states, 2 runs (6 to 9 atoms): 78 to 161 s each on 8 vCPUs (Intel Xeon).", "rev-vdW-DF2 single point, with a search for lower electronic states, 3 runs (95 to 98 atoms): 32 to 59 s each on 16 vCPUs (AMD EPYC).", "RPBE single point, with a search for lower electronic states, 3 runs (95 to 98 atoms): 28 to 36 s each on 16 vCPUs (AMD EPYC).", "HSE06-D3(BJ) single point, with a search for lower electronic states, 3 runs (95 to 98 atoms): 12 to 13 s each on one H200.", "ωB97M-V single point, with a search for lower electronic states, 3 runs (95 to 98 atoms): 22 to 24 s each on one H200.", "rev-vdW-DF2 single points on 4 structures in the DFT code, with a search for lower electronic states (104 atoms): 146 s on 16 vCPUs (AMD EPYC).", "RPBE single points on 4 structures in the DFT code, with a search for lower electronic states (104 atoms): 177 s on 16 vCPUs (Intel Xeon).", "HSE06-D3(BJ) single points on 4 structures in the DFT code, with a search for lower electronic states (104 atoms): 54 s on one H100.", "ωB97M-V single points on 4 structures in the DFT code, with a search for lower electronic states (104 atoms): 101 s on one H100.", "r²SCAN+rVV10 force constants by finite differences in the DFT code, 5 runs (95 to 104 atoms): 213 to 1,492 s each on 16 vCPUs (AMD EPYC, Intel Xeon).", "r²SCAN+rVV10 force constants by finite differences in the DFT code, 2 runs (6 to 9 atoms): 171 to 254 s each on 8 vCPUs (Intel Xeon).", "search for bound states with the learned potential PET-MAD and D3(BJ) (104 atoms): 256 s on 16 vCPUs (AMD EPYC).", "search for low forms with the learned potential PET-MAD and D3(BJ) (98 atoms): 1,022 s on 16 vCPUs (AMD EPYC).", "r²SCAN+rVV10 relaxation of a molecule in the DFT code, with the learned potential OrbMol-v2 choosing the steps, 2 runs (6 to 9 atoms): 19 to 20 s each on 16 vCPUs (AMD EPYC).", "a run of the DFT code that needed more memory, 2 runs (6 to 9 atoms): 49 to 50 s each on 8 vCPUs (AMD EPYC).", "ωB97M-V single point of a molecule in the DFT code, with a search for lower electronic states, 2 runs (6 to 9 atoms): 17 to 18 s each on one H200.", "single points of a molecule or a capped cluster in HSE06-D3(BJ), ωB97M-V, r²SCAN+rVV10, in a triple-zeta basis, in the DFT code, 7 runs (6 to 20 atoms): 5 to 52 s each on 8 vCPUs (AMD EPYC, Intel Xeon).", "CCSD(T) of a molecule or a capped cluster in a triple-zeta basis, with MP2 in a quadruple-zeta one, in the DFT code, 2 runs (11 to 14 atoms): 23 to 32 s each on 16 vCPUs (AMD EPYC, Intel Xeon 6975P-C).", "CCSD(T) of a molecule or a capped cluster in a triple-zeta basis, with MP2 in a quadruple-zeta one, in the DFT code, 2 runs (6 to 9 atoms): 13 to 29 s each on 8 vCPUs (AMD EPYC).", "CCSD(T) of a molecule or a capped cluster in a triple-zeta basis, with MP2 in a quadruple-zeta one, in the DFT code, 3 runs (20 atoms): 51 to 328 s each on 32 vCPUs (Intel Xeon)."]}